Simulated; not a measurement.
{"formula": "CaNiAs", "space_group": "I4_1md", "property": "Bader charges", "method": {"name": "r²SCAN, with Bader's analysis of the density", "program": "our DFT code", "known_error": "In our tests on over 100 crystals, our DFT code's and VASP's mean charges of an element differed by 0.01 e in the median, and by about 0.3 e at most, in perchlorates, where our DFT code's match a calculation with all the electrons."}, "notes": ["A Bader charge is not an oxidation state: in a salt it's usually smaller, and in an alloy it also counts how the atoms share the space.", "Our own script averages the atoms' charges, and gives any maximum of the density on a bond between two like atoms of a non-metal or metalloid to those atoms.", "Electrons between the atoms, as in an electride, count as an atom's unless the density has a maximum there."], "values": {"mean_charges_e": {"Ca": 1.41, "Ni": -0.35, "As": -1.06}, "mean_basin_volumes_Å3": {"Ca": 13.4, "Ni": 17.9, "As": 25.7}}, "structure": {"cell": {"a": 4.063, "c": 13.806}, "sites": [["Ca", "4a", 0, 0, 0], ["Ni", "4a", 0, 0, 0.4149], ["As", "4a", 0, 0, 0.5826]], "relaxed_in": "r²SCAN", "starting_structure": "a calculated one from the Open Quantum Materials Database"}, "ground_state": {"method": "r²SCAN", "program": "our DFT code", "energy_above_hull_meV_per_atom": 6, "magnetic_order": "none"}, "notes_on_the_results": {"notes": ["The remaining notes are on the crystal's structure and ground state.", "The crystal lies 6 meV per atom above another structure of this formula, one from our own calculations in space group P6_3/mmc."]}, "run_times": {"this_property": ["Our DFT code, r²SCAN single point with Bader charges (6 atoms, 800 k-points): 34 s on 4 vCPUs (Intel Xeon)."]}}